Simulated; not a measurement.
{"formula": "SnVF4", "space_group": "C2/c", "property": "band gap and magnetic moments under pressure", "method": {"name": "r²SCAN+U (U = 1 eV on V), from cells of slightly less and more volume with the shape and atoms relaxed, at 0 K", "program": "dft", "known_error": "In our tests of r²SCAN on nine mostly stiff crystals without moments, the gap's dE/d ln V was on average 1.0 eV from the measured one and its dE/dP 7 meV per GPa, though a soft crystal's error per GPa can be many times that, and those tests say nothing of a magnet's slopes."}, "notes": ["The slopes leave out spin–orbit coupling, which can change them.", "The remaining notes are on the crystal's structure and ground state.", "In our tests on five chlorides and bromides, the gap in r²SCAN with a U was up to 1.5 eV too narrow. We have tested no fluoride, whose gap may be several eV too narrow.", "r²SCAN+U can choose the wrong magnetic order, or give one to a crystal that really has none."], "caution": "Some of these results are doubtful; see the notes after them.", "structure": {"cell": {"a": 7.306, "b": 11.229, "c": 5.229, "beta": 125.08}, "sites": [["Sn", "4e", 0, 0.1496, 0.25], ["V", "4e", 0, 0.5784, 0.25], ["F", "8f", 0.1511, 0.2871, 0.6437], ["F", "8f", 0.1977, 0.451, 0.2267]], "relaxed_in": "r²SCAN+U (U = 1 eV on V)", "starting_structure": "a calculated one from the Alexandria database"}, "values": {"gap_slope_with_pressure_meV_per_GPa": 10.1, "gap_slope_with_log_volume_eV": -0.58, "least_direct_gap_slope_with_log_volume_eV": -0.82, "log_moment_slope_with_log_volume": 0.04, "hydrostatic_bulk_modulus_GPa": 57.8}, "ground_state": {"method": "r²SCAN+U", "program": "dft", "energy_above_hull_meV_per_atom": 108, "band_gap_eV": 1.17, "band_gap_with_spin_orbit_eV": 1.14, "magnetic_order": "antiferromagnetic"}, "notes_on_the_results": {"notes": ["With 2% less and more volume (steps of 0.02 in ln V), and the shape and atoms relaxed, in the same magnetic order, the pressure changes by +1.22 and −1.09 GPa, which is a bulk modulus of 57.8 GPa. Each 1% of volume changes a by 0.41%, b by 0.39% and c by 0.29%, and the angles too.", "The r²SCAN+U gap changes by +12 meV when squeezed and by −11 meV when stretched, so dE/d ln V is −0.58 eV and dE/dP is 10.1 meV per GPa.", "The least direct gap changes by +17 meV when squeezed and by −16 meV when stretched, so its dE/d ln V is −0.82 eV and its dE/dP is 14.2 meV per GPa.", "The integral of the spin density's size, which is 0.50 μB per atom, changes by −0.08% when squeezed and by +0.08% when stretched, so d ln m/d ln V is 0.04.", "A slope of under 1 eV in the volume is within the method's error, so even its sign is unsure."]}, "run_times": {"this_property": ["r²SCAN+U relaxation in a fixed cell, 9 runs (12 atoms, 224 k-points, spin-polarised): from 22 s (1 step) to 49 s (4 steps) on 16 vCPUs (AMD EPYC), summing to 5.5 min.", "r²SCAN+U single point with band energies, 3 runs (12 atoms, 224 k-points, spin-polarised): from 24 s (bands at 71 k-points) to 25 s (bands at 70 k-points) on 16 vCPUs (AMD EPYC), summing to 73 s.", "Together these used 1.8 vCPU-hours."]}}